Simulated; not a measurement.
{"formula": "WPd6Ga", "space_group": "P4/mmm", "property": "magnetic ordering temperature, exchange couplings and magnons", "method": {"name": "r²SCAN linear response, with a classical Monte Carlo", "program": "The DFT code and UppASD 6.0.2"}, "notes": ["The spins are turned slightly, with all the electrons free to relax, and the energy is mapped on E = −Σ J e·e over pairs of unit vectors, so a positive J favours parallel spins.", "The Curie–Weiss temperature is much rougher than an ordering temperature, and can have the wrong sign where couplings compete.", "A coupling's neighbours are the number of such pairs that an atom of its first site has, on average.", "The values leave out spin–orbit coupling."], "caution": "Some of these results are doubtful; see the notes after them.", "structure": {"cell": {"a": 3.886, "c": 7.825}, "sites": [["W", "1a", 0, 0, 0], ["Pd", "1c", 0.5, 0.5, 0], ["Pd", "1d", 0.5, 0.5, 0.5], ["Pd", "4i", 0, 0.5, 0.2444], ["Ga", "1b", 0, 0, 0.5]], "relaxed_in": "r²SCAN", "starting_structure": "a calculated one from the Alexandria database"}, "values": {"curie_temperature_K": 98, "mean_field_temperature_K": 148, "curie_weiss_temperature_K": 148, "model_keeps_the_order": true, "magnon_bandwidth_meV": 223, "spin_wave_stiffness_meV_Å2": 364, "exchange_stiffness_pJ_per_m": 0.85, "mean_spins_with_what_they_induce_μB": {"W": 0.69}, "chief_couplings": [{"pair": "W–W", "distance_Å": 3.89, "neighbours": 4, "J_meV": 1.2}, {"pair": "W–W", "distance_Å": 5.5, "neighbours": 4, "J_meV": 8.2}, {"pair": "W–W", "distance_Å": 8.69, "neighbours": 8, "J_meV": 0.36}, {"pair": "W–W", "distance_Å": 8.74, "neighbours": 8, "J_meV": 0.13}, {"pair": "W–W", "distance_Å": 10.99, "neighbours": 4, "J_meV": -1.4}, {"pair": "W–W", "distance_Å": 11.66, "neighbours": 4, "J_meV": 0.5}]}, "ground_state": {"method": "r²SCAN", "program": "dft", "energy_above_hull_meV_per_atom": 69, "magnetic_order": "ferromagnetic", "kind_of_order_is_decided_in_this_method": false}, "notes_on_the_results": {"notes": ["In this calculation it is a metal.", "All of one atom's couplings add up to: W +38.2 meV. The model fades them out between 12 and 24 Å, and each sum is of the faded ones, though the chief couplings are given whole.", "In the model this order is stable against every small turn, so no spiral, canting or other order lies lower.", "Moments this small change their size as they turn, which the model leaves out, so the temperatures may be wrong by a factor of two or more.", "The magnons are from linear spin-wave theory without anisotropy. Their stiffness is the geometric mean of three principal values that run from 150 to 570 meV Å². The higher magnons would be broadened by the electrons' spin flips. The model holds these small moments at a fixed size, so its magnons may be far off.", "The response is on a k-mesh of 1,183 points, with a smearing of 0.1 eV.", "A metal's distant couplings converge slowly. In our test on 142 metals of up to 16 atoms, by the force theorem, a k-mesh 1.5 times as fine, with the couplings faded out by 36 Å, changed the mean-field temperature by a median 1%. It changed those stiffnesses and magnon speeds that we would give as values by a median 3%, and one in ten by over 14%, and it reversed the order's stability against small turns in 9 of the metals.", "The remaining notes are on the crystal's structure and ground state.", "The gap with spin–orbit coupling isn't given, since it didn't pass our checks.", "The magnetic order is undecided, since the lowest states are too close to rank with confidence. DFT often gives a metal weak moments that the real one lacks, so this one's may not be real."]}, "run_times": {"this_property": ["r²SCAN single point (8 atoms, 128 k-points, spin-polarised, light settings): 9 s on 4 vCPUs (Intel Xeon).", "r²SCAN single point with exchange couplings (8 atoms, 1,183 k-points, spin-polarised): 4.8 min on 8 vCPUs (Intel Xeon).", "UppASD, classical Heisenberg Monte Carlo temperature scan with the model's ground state and spin waves (1 spin and 243 couplings per cell, supercells of some thousands of spins): 7.7 min on 2 vCPUs (AMD EPYC).", "Together these used 55 vCPU-minutes."]}}